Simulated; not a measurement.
{"formula": "Ni2Co3Te3O16", "space_group": "Cm", "property": "magnetic ground state among collinear orders", "method": {"name": "r²SCAN+U (U = 2.4 eV on Ni and 2.3 eV on Co)", "program": "dft", "known_error": "On oxides and halides with a U in our tests, it told rightly whether a magnet has a net moment or is an antiferromagnet in 158 of 184, missed measured ordered moments by 0.3 μB on average, and gave an order to 10 of 11 that really have none. Its competing phases and elements may have used any of our builds. Put on one zero, their energies agreed within 0.13 meV per atom in nine of ten, but about one magnetic run in fifty ended in another state."}, "notes": ["The moments are spins alone, and a site's is that within a sphere whose radius is about 0.4 of its atom's shortest bond.", "A label such as Ni1 counts that element's sites, in the structure's order.", "The values with spin–orbit coupling rest on a further run, with no atom moved and the spins started along c. All the others leave it out.", "In our tests on oxides, the gap in r²SCAN with a U missed measured ones by 0.5 eV on average, and was about as often too wide as too narrow."], "caution": "Some of these results are doubtful; see the notes after them.", "structure": {"cell": {"a": 10.228, "b": 5.91, "c": 9.033, "beta": 90.56}, "sites": [["Ni", "2a", 0, 0, 0], ["Ni", "2a", 0.323, 0, 0.5148], ["Co", "2a", 0.4827, 0, 0.227], ["Co", "4b", 0.065, 0.2487, 0.7269], ["Te", "2a", 0.8153, 0, 0.7287], ["Te", "4b", 0.2332, 0.2489, 0.2321], ["O", "2a", 0.1289, 0, 0.8317], ["O", "2a", 0.1639, 0, 0.3572], ["O", "2a", 0.3037, 0, 0.1091], ["O", "2a", 0.4927, 0, 0.6306], ["O", "2a", 0.6487, 0, 0.8363], ["O", "2a", 0.6591, 0, 0.3463], ["O", "2a", 0.8134, 0, 0.1174], ["O", "2a", 0.9818, 0, 0.6167], ["O", "4b", 0.0784, 0.2531, 0.1202], ["O", "4b", 0.2268, 0.2594, 0.6227], ["O", "4b", 0.3825, 0.2302, 0.3533], ["O", "4b", 0.4145, 0.2774, 0.8463]], "relaxed_in": "r²SCAN+U (U = 2.4 eV on Ni and 2.3 eV on Co)", "starting_structure": "a calculated one from the Alexandria database"}, "values": {"magnetic_order": "ferrimagnetic", "kind_of_order_is_decided_in_this_method": true, "net_moment_μB_per_formula_unit": 5.0, "magnetisation_T": 0.21, "site_moments_μB": {"Ni1": -1.67, "Ni2": 1.68, "Co1": 2.56, "Co2": 1.0, "O4": 0.16, "O8": -0.14, "O12": -0.04, "O11": 0.08, "O3": 0.04, "O10": 0.03, "O2": 0.03, "O5": -0.12, "O1": -0.06}, "with_spin_orbit": {"sizes_of_spin_moments_μB": {"Ni": 1.67, "Co": {"from": 1.0, "to": 2.56}, "O": {"from": 0.02, "to": 0.16}}, "net_spin_moment_μB_per_formula_unit": 5.0}, "without_it_on_the_same_k_points": {"sizes_of_spin_moments_μB": {"Ni": 1.68, "Co": {"from": 1.0, "to": 2.56}, "O": {"from": 0.02, "to": 0.16}}, "net_spin_moment_μB_per_formula_unit": 5.0}, "list_of_orders": [{"order": "the ground state's order (spins opposed in none of the Co2–Co2 pairs at 2.95 Å, all of the Co2–Ni1 pairs at 2.97 Å, none of the Co1–Ni2 pairs at 3.08 Å, none of the Co2–Ni2 pairs at 3.58 Å and all of the Co1–Ni1 pairs at 3.59 Å)", "energy_meV_per_magnetic_atom": -14.9}, {"order": "spins opposed in none of the Co2–Co2 pairs at 2.95 Å, all of the Co2–Ni1 pairs at 2.97 Å, all of the Co1–Ni2 pairs at 3.08 Å, none of the Co2–Ni2 pairs at 3.58 Å and all of the Co1–Ni1 pairs at 3.59 Å", "energy_meV_per_magnetic_atom": -13.2}, {"order": "spins opposed in none of the Co2–Co2 pairs at 2.95 Å, all of the Co2–Ni1 pairs at 2.97 Å, none of the Co1–Ni2 pairs at 3.08 Å, all of the Co2–Ni2 pairs at 3.58 Å and all of the Co1–Ni1 pairs at 3.59 Å", "energy_meV_per_magnetic_atom": -12.8}, {"order": "Co opposed to Ni (spins opposed in none of the Co2–Co2 pairs at 2.95 Å, all of the Co2–Ni1 pairs at 2.97 Å, all of the Co1–Ni2 pairs at 3.08 Å, all of the Co2–Ni2 pairs at 3.58 Å and all of the Co1–Ni1 pairs at 3.59 Å)", "energy_meV_per_magnetic_atom": -6.3}, {"order": "spins opposed in all of the Co2–Co2 pairs at 2.95 Å, half of the Co2–Ni1 pairs at 2.97 Å, none of the Co1–Ni2 pairs at 3.08 Å, half of the Co2–Ni2 pairs at 3.58 Å and all of the Co1–Ni1 pairs at 3.59 Å", "energy_meV_per_magnetic_atom": -5.2}, {"order": "parallel spins", "energy_meV_per_magnetic_atom": 0}]}, "ground_state": {"method": "r²SCAN+U", "program": "dft", "energy_above_hull_meV_per_atom": 160}, "notes_on_the_results": {"notes": ["By their coarse meshes of k-points, the list's energies can be several meV off.", "The crystal's relaxation began in space group P1 with 24 atoms in the primitive cell, and ended within 0.03 Å of the higher symmetry of space group Cm.", "Spins are opposed in all of the Co2–Ni1 pairs at 2.95 Å and in none of the Co2–Co2 pairs at 2.97 Å.", "This is the lowest state found from 45 collinear starts. The list's distances and energies, per Ni or Co atom, are from rougher runs with fewer k-points, on the structure relaxed from parallel spins. With the two compared states relaxed and with the full k-points, this state lies 15.9 meV per Ni or Co atom below parallel spins. In rougher runs, whose k-points may differ, another magnetic order lies only 2.1 meV per Ni or Co atom above the one that is given, and has a gap in r²SCAN+U that is about 0.3 eV wider. The list leaves out further states, from −12.1 up.", "The electrons with a U may settle in several states, and this is the lowest that a search found in this cell. A run that starts from free atoms' orbitals, with high parallel spins, ends instead in a metal. That lies 51 meV per atom above the lowest state that a search of the orbitals finds, with both on a starting guess that a learned potential had relaxed and DFT hadn't."]}}